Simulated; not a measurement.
{"formula": "Fr2NaNdBr6", "space_group": "Fm-3m", "property": "refractive index and optical absorption", "method": {"name": "r²SCAN+rVV10 by independent particles, moved to HSE06's gap, without excitons, local fields, phonons or spin–orbit coupling", "program": "our DFT code", "known_error": "We have no test with 4f electrons held in the core, and in our tests on 54 other crystals with direct gaps over 1.2 eV, it missed the refractive index measured below the gap by 3% on average."}, "notes": ["The 4f electrons of Nd are held in the core, so every transition from or to them is missing, and the real crystal can absorb light below these onsets.", "The onsets rest on HSE06's gap, which is too narrow in such halides, and leave out excitons, which lower a real edge and so take back part of that error. In our tests on five, that gap lay from 1.5 eV under the measured edge of absorption to 0.3 above it.", "The remaining notes are on the crystal's structure and ground state.", "Nearly all the compounds of Fr from which the hull is built are copies of like elements' compounds, so a missing competing phase is likelier than usual.", "Nd is calculated as trivalent, with its 4f electrons held in the core, so their moment and levels are left out. Its PAW file is pslibrary's, regenerated with an added f projector that was set by agreement with VASP.", "The gap in r²SCAN+rVV10 is usually too narrow, but the 4f levels that are left out, above all Pr's and Tb's, can really lie inside a wide gap, and make the real one narrower still.", "With spin–orbit coupling a gap in r²SCAN+rVV10 is usually too narrow, so it needn't be nearer the real one than the gap without.", "The ground state's values with spin–orbit coupling are our DFT code's without it, plus the changes that VASP finds in r²SCAN, since our DFT code can't add it with our PAW files that hold 4f electrons in the core."], "caution": "Some of these results are doubtful; see the notes after them.", "values": {"refractive_index_at_long_wavelengths": 1.78, "electronic_permittivity": 3.16, "refractive_index_at_589_nm": 1.81, "abbe_number": 31, "onset_of_direct_absorption_at_1_per_μm_eV": 5.45, "onset_above_band_gap_eV": 0.14, "onset_of_direct_absorption_at_10_per_μm_eV": 5.59, "direct_absorption_at_589_nm_per_μm": 0, "efficiency_of_an_ideal_solar_cell_0.5_μm_thick_by_direct_absorption_percent": 0.0}, "structure": {"cell": {"a": 11.417}, "sites": [["Fr", "8c", 0.25, 0.25, 0.25], ["Na", "4a", 0, 0, 0], ["Nd", "4b", 0.5, 0.5, 0.5], ["Br", "24e", 0.2494, 0, 0]], "relaxed_in": "r²SCAN+rVV10", "starting_structure": "a guess, made by putting other elements into another crystal's structure, with its cell estimated from like compounds, by learned potentials and a fit to DFT's volumes"}, "ground_state": {"method": "r²SCAN+rVV10", "program": "our DFT code", "energy_above_hull_meV_per_atom": 0, "magnetic_order_without_4f_moments": "none"}, "notes_on_the_results": {"notes": ["Every transition is moved up by 0.72 eV, which makes the least direct gap 5.31 eV, as in HSE06. That is also its band gap.", "The transition across r²SCAN+rVV10's least direct gap, at Γ, is forbidden or nearly so: its Kane energy 2|p|²/m is under 0.01 eV. The first transition at that point whose mean Kane energy is 1 eV or more lies 0.18 eV higher.", "Up to 12 eV, the mean ε₂, smoothed by 0.1 eV, has peaks of 4.4 at 5.9 eV and 5.1 at 8.3 eV.", "Spin–orbit coupling, which is left out, narrows the least direct gap by an estimated 0.15 eV, and may move the onsets by as much.", "The remaining notes are on the crystal's structure and ground state.", "The ground state's band edges weren't searched for again with spin–orbit coupling, so its gap with that may be too wide."]}, "run_times": {"this_property": ["Our DFT code, HSE06 single point with band energies (10 atoms, 16 k-points, bands at 2 k-points): 99 s on 16 vCPUs (Intel Xeon).", "Our DFT code, r²SCAN+rVV10 single point with independent-particle optics, 2 runs (10 atoms, 4×4×4 k-mesh): 52 s (1 k-point for the optics, 39 empty bands) and 4.3 min (68 empty bands, k·p interpolation between the k-points) on 4 vCPUs (Intel Xeon).", "Together these used 47 vCPU-minutes."]}}